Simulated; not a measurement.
{"formula": "NaAm2S3", "space_group": "Immm", "property": "relaxed structure and formation energy", "method": {"name": "r²SCAN", "program": "dft", "known_error": "On compounds of Pa to Cm in our tests, with or without rVV10, it missed over 50 measured formation enthalpies by 0.07 to 0.08 eV per atom and 147 volumes by 2.2% on average."}, "notes": ["DFT took every step of the relaxation. No distortion of lower symmetry was looked for, except any that an order of spins or orbitals brings, so the crystal may be unstable against one.", "The values with spin–orbit coupling rest on a further run, with no atom moved and the spins started along c. All the others leave it out. With Pa to Cm we haven't tested the coupling's effect on the formation energy against measurement, and it can differ much between functionals and between programs.", "The hull is built from a list of measured and predicted phases of these elements, in the same method. Most of those were relaxed by a learned potential and then loosely by DFT, which in a few left the potential's cell as it was.", "In our tests the cohesive energies of Th to Cm missed by up to 1 eV per atom.", "The density takes Am's mass number as 243.", "The states at the Fermi level are averaged over about 0.1 eV.", "A label such as S1 counts that element's sites, in the structure's order.", "Our list of phases has no other structure of this formula, so none was compared.", "Nearly all the compounds of Am from which the hull is built are copies of like elements' compounds, so a missing competing phase is likelier than usual.", "A partly filled 5f shell has several states in r²SCAN, and a calculation can end in one that is up to 0.1 eV per atom above the lowest, with another gap and another ranking of the magnetic orders. In our tests, r²SCAN's volumes for metals with moments on americium ran from 4 to 15% too large. In our tests against measurement, r²SCAN bound trivalent americium too weakly, by about 0.8 eV for each Am atom, and tetravalent by 0.4. So it can make americium divalent where it really isn't.", "The moments on americium are the spins alone, without the orbital moment. In trivalent americium, the usual kind, the orbital moment cancels the spin, so americium may really have no moment.", "Americium has no stable isotope, so this crystal is radioactive.", "DFT can miss strong correlation in the 5f bands of americium, so the real states at the Fermi level may be quite different.", "r²SCAN can give a metal moments that are too large, or that the real one lacks, and can choose the wrong order."], "structure": {"cell": {"a": 4.097, "b": 5.708, "c": 12.305}, "sites": [["Na", "2a", 0, 0, 0], ["Am", "4i", 0, 0, 0.3363], ["S", "2d", 0.5, 0, 0.5], ["S", "4j", 0.5, 0, 0.1775]], "relaxed_in": "r²SCAN", "before_relaxation": {"source": "a calculated one, made by putting other elements into a structure from the Materials Project or the Crystallography Open Database, with its cell estimated from like compounds, by learned potentials and a fit to DFT's volumes", "space_group": "Immm", "cell": {"a": 4.023, "b": 5.696, "c": 12.215}, "sites": [["Na", "2a", 0, 0, 0], ["Am", "4i", 0, 0, 0.3376], ["S", "2d", 0.5, 0, 0.5], ["S", "4j", 0.5, 0, 0.1719]]}}, "values": {"formation_energy_eV_per_atom": -2.028, "energy_above_hull_meV_per_atom": 0, "cohesive_energy_eV_per_atom": 4.45, "band_gap_eV": 0.0, "states_at_fermi_level_per_eV_per_atom": 0.71, "unenhanced_sommerfeld_coefficient_mJ_per_K2_per_mol_of_atoms": 1.68, "density_g_per_cm3": 6.99, "volume_Å3_per_atom": 23.98, "magnetic_order": "ferromagnetic", "kind_of_order_is_decided_in_this_method": true, "net_moment_μB_per_formula_unit": 13.0, "formation_energy_with_spin_orbit_eV_per_atom": -2.046, "band_gap_with_spin_orbit_eV": 0.0, "states_at_fermi_level_with_spin_orbit_per_eV_per_atom": 0.83, "dimensions_of_bonding": 3, "is_polar": false, "nearest_neighbours_Å": {"Am–S": 2.83, "Na–S": 2.85}, "neighbours": {"Na": "6 S (2 at 2.85 and 4 at 2.99 Å) [NaS₆ octahedron, angles 86 to 94°]", "Am": "6 S (2 at 2.83, 2 at 2.86 and 2 at 2.87 Å) [AmS₆ octahedron]", "S1": "2 Na at 2.85 Å and 4 Am at 2.87 Å", "S2": "4 Am (2 at 2.83 and 2 at 2.86 Å) and 2 Na at 2.99 Å"}, "lowest_mixture_of_other_formulas": [{"formula": "Na3Am5S8", "space_group": "R-3m", "share_of_atoms": 0.667, "formation_energy_eV_per_atom": -1.978, "structure_is_by_analogy": true}, {"formula": "NaAm3S4", "space_group": "Cmmm", "share_of_atoms": 0.333, "formation_energy_eV_per_atom": -2.09, "structure_is_by_analogy": true}], "energy_above_that_mixture_meV_per_atom": -14}, "notes_on_the_results": {"notes": ["Through its 6 S, Na shares edges with 2 Na and 10 Am, and corners with 2 Na (Na–S–Na 180°) and 4 Am. Through its 6 S, Am shares edges with 5 Na and 7 Am, and corners with 2 Na and 4 Am (Am–S–Am 173 to 180°).", "The formation energy is relative to bcc Na, distorted double hcp Am (antiferromagnetic in r²SCAN, unlike the real metal) and orthorhombic S₈.", "The relaxed crystal is itself among the listed phases, one built by analogy with a form of NaSm₂Se₃."]}, "run_times": {"relaxation_and_ground_state": ["r²SCAN single point, 8 runs (6 atoms, spin-polarised): from 20 s (64 k-points) to 87 s (576 k-points) on 4 vCPUs (Intel Xeon), summing to 8.1 min.", "r²SCAN single point, 10 runs (spin-polarised): from 20 s (12 atoms, 160 k-points, light settings) to 81 s (24 atoms, 120 k-points, light settings) on 16 vCPUs (Intel Xeon), summing to 6.7 min.", "r²SCAN relaxation, 2 runs (spin-polarised): 49 s (6 atoms, 243 k-points, 8 steps) and 1.9 min (12 atoms, 140 k-points, 5 steps) on 16 vCPUs (Intel Xeon).", "r²SCAN single point with band energies (6 atoms, 576 k-points, bands at 249 k-points, spin-polarised): 34 s on 16 vCPUs (Intel Xeon).", "r²SCAN single point with band energies (6 atoms, 576 k-points, bands at 8 k-points, spin-polarised): 2.7 min on 4 vCPUs (Intel Xeon).", "r²SCAN single point with density of states (6 atoms, 135 k-points, 1,080-point k-mesh for the density of states, spin-polarised): 11 s on 16 vCPUs (Intel Xeon).", "r²SCAN+SOC single point with density of states (6 atoms, 135 k-points, 1,080-point k-mesh for the density of states): 82 s on 16 vCPUs (Intel Xeon).", "Together these used 3.8 vCPU-hours."]}}